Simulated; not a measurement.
{"formula": "La2Ru5B4", "space_group": "Fmmm", "property": "relaxed structure and formation energy", "method": {"name": "r²SCAN", "program": "dft", "known_error": "On alloys and other crystals with few anions or none in our tests, it missed measured formation enthalpies by 0.05 eV per atom and volumes by 1.5% on average. Its competing phases and elements may have used any of our builds. Put on one zero, their energies agreed within 0.13 meV per atom in nine of ten, but about one magnetic run in fifty ended in another state."}, "notes": ["A learned potential took the relaxation's first steps, and DFT finished it. No distortion of lower symmetry was looked for, except any that an order of spins or orbitals brings, so the crystal may be unstable against one.", "The hull is built from a list of measured and predicted phases of these elements, in the same method. Most of those were relaxed by a learned potential and then loosely by DFT, which in a few left the potential's cell as it was.", "In our tests the cohesive energies of 22 transition metals missed by 0.4 eV per atom on average, and a compound carries its elements' errors in proportion.", "The states at the Fermi level are averaged over about 0.1 eV.", "A label such as Ru1 counts that element's sites, in the structure's order.", "The formation energy is relative to double hcp La, hcp Ru and α-rhombohedral B.", "Our list of phases has no other structure of this formula, so none was compared."], "values": {"formation_energy_eV_per_atom": -0.495, "energy_above_hull_meV_per_atom": 44, "cohesive_energy_eV_per_atom": 6.32, "band_gap_eV": 0.0, "states_at_fermi_level_per_eV_per_atom": 0.61, "unenhanced_sommerfeld_coefficient_mJ_per_K2_per_mol_of_atoms": 1.43, "density_g_per_cm3": 8.68, "volume_Å3_per_atom": 14.37, "magnetic_order": "none", "dimensions_of_bonding": 3, "is_polar": false, "nearest_neighbours_Å": {"Ru–B": 2.13, "La–Ru": 3.09}, "neighbours": {"La": "10 Ru (4 at 3.09, 2 at 3.23 and 4 at 3.26 Å), 8 B (2 at 3.14, 2 at 3.24 and 4 at 3.25 Å) and 3 La (1 at 3.26 and 2 at 3.76 Å)", "Ru1": "4 B at 2.24 Å, 4 Ru at 2.82 Å and 4 La at 3.23 Å", "Ru2": "4 B at 2.19 Å, 6 Ru (2 at 2.79, 2 at 2.82 and 2 at 2.89 Å) and 4 La at 3.26 Å", "Ru3": "4 B at 2.13 Å, 4 Ru (2 at 2.79 and 2 at 2.89 Å) and 4 La at 3.09 Å", "B": "5 Ru (2 at 2.13, 2 at 2.19 and 1 at 2.24 Å) and 4 La (1 at 3.14, 1 at 3.24 and 2 at 3.25 Å)"}, "lowest_mixture_of_other_formulas": [{"formula": "LaRu2B2", "space_group": "Fddd", "share_of_atoms": 0.909, "formation_energy_eV_per_atom": -0.593, "structure_is_by_analogy": true}, {"formula": "Ru", "share_of_atoms": 0.091}], "energy_above_that_mixture_meV_per_atom": 44}, "structure": {"cell": {"a": 5.577, "b": 9.801, "c": 11.568}, "sites": [["La", "8i", 0, 0, 0.3591], ["Ru", "4a", 0, 0, 0], ["Ru", "8e", 0.25, 0.25, 0], ["Ru", "8f", 0.25, 0.25, 0.25], ["B", "16m", 0, 0.1701, 0.1287]], "relaxed_in": "r²SCAN", "before_relaxation": {"source": "a calculated one from the Alexandria database", "space_group": "Fmmm", "cell": {"a": 5.614, "b": 9.836, "c": 11.616}, "sites": [["La", "8i", 0, 0, 0.3582], ["Ru", "4a", 0, 0, 0], ["Ru", "8e", 0.25, 0.25, 0], ["Ru", "8f", 0.25, 0.25, 0.25], ["B", "16m", 0, 0.1695, 0.1287]]}}, "notes_on_the_results": {"notes": ["The relaxed crystal is itself among the listed phases, one from Alexandria.", "No lower state came from starting with parallel or opposed spins."]}, "run_times": {"relaxation_and_ground_state": ["The learned potential PET-MAD, first guess at the structure, which DFT may not use (11 atoms): 13 s on 4 vCPUs (Intel Xeon).", "r²SCAN single point, 6 runs (11 atoms): from 11 s (4×4×4 k-mesh, spin-polarised) to 23 s (240 k-points, spin-polarised, light settings) on 4 vCPUs (AMD EPYC), summing to 1.8 min.", "r²SCAN single point, 5 runs: from 10 s (11 atoms, 640 k-points) to 23 s (22 atoms, 120 k-points, spin-polarised, light settings) on 16 vCPUs (AMD EPYC), summing to 72 s.", "r²SCAN relaxation, 2 runs (11 atoms): 9 s (240 k-points, 6 steps) and 15 s (640 k-points, 4 steps) on 16 vCPUs (AMD EPYC).", "r²SCAN single point with band energies (11 atoms, 7×7×7 k-mesh, bands at 258 k-points): 12 s on 16 vCPUs (AMD EPYC).", "Together these used 37 vCPU-minutes."]}}